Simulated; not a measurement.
{"formula": "LiTl2MnCl5", "space_group": "Cmc2_1", "property": "effective masses", "method": {"name": "r²SCAN+U+rVV10 without spin–orbit coupling or phonons, as the bare bands' conductivity masses, averaged over each edge's carriers at 300 K", "program": "The DFT code and BoltzTraP2 26.3.1", "known_error": "We have no test on magnets, whose masses depend strongly on the functional and the U."}, "notes": ["A carrier's mass is the harmonic mean over directions.", "The distance to the next band is the least at one k-point, among the states within 0.1 eV of the edge.", "Spin–orbit coupling on its heavy atoms can change the masses markedly.", "The moments are held in their order, which a real crystal may have lost at 300 K. Another order, even of nearly the same energy, can halve or double a heavy mass.", "These masses can depend strongly on the U, and with the same U two codes differed by a quarter in one of our tests. Real carriers in such a crystal may hop as small polarons, which are left out.", "Coordinates of k are in the reciprocal axes of the conventional cell.", "The remaining notes are on the crystal's structure and ground state.", "In our tests on five chlorides and bromides, the gap in r²SCAN with a U was up to 1.5 eV too narrow.", "With spin–orbit coupling a gap in r²SCAN+U+rVV10 is usually too narrow, so it needn't be nearer the real one than the gap without.", "r²SCAN+U+rVV10 can choose the wrong magnetic order, or give one to a crystal that really has none."], "caution": "The crystal's structure or ground state is in some doubt; see the notes after the results.", "values": {"electron_mass_mₑ": 0.66, "electron_masses_by_direction_mₑ": {"along a": 0.32, "along c": 0.75, "along b": 31}, "electron_density_of_states_mass_mₑ": 1.6, "effective_density_of_conduction_states_at_300_K_per_cm3": 5.1e+19, "conduction_bottom_at": "near k = (0.49, 0, 0)", "distance_to_the_next_conduction_band_of_its_spin_eV": 0.34, "hole_mass_mₑ": 1.5, "hole_masses_by_direction_mₑ": {"along c": 1.1, "along a": 1.1, "along b": 8.4}, "hole_density_of_states_mass_mₑ": 1.7, "effective_density_of_valence_states_at_300_K_per_cm3": 5.7e+19, "valence_top_at": "zone-boundary point k = (0, 1, 0)", "distance_to_the_next_valence_band_of_its_spin_eV": 0.26}, "structure": {"cell": {"a": 3.9, "b": 17.911, "c": 13.059}, "sites": [["Li", "4a", 0, 0.0591, 0], ["Tl", "4a", 0, 0.3679, 0.14], ["Tl", "4a", 0, 0.3953, 0.7674], ["Mn", "4a", 0, 0.2915, 0.4291], ["Cl", "4a", 0, -0.0015, 0.1538], ["Cl", "4a", 0, 0.154, 0.4495], ["Cl", "4a", 0, 0.1887, 0.0606], ["Cl", "4a", 0, 0.2181, 0.8016], ["Cl", "4a", 0, 0.4345, 0.4019]], "relaxed_in": "r²SCAN+U+rVV10 (U = 1.7 eV on Mn)", "starting_structure": "a calculated one from the Alexandria database"}, "ground_state": {"method": "r²SCAN+U+rVV10", "program": "dft", "energy_above_hull_meV_per_atom": 26, "magnetic_order": "antiferromagnetic", "kind_of_order_is_decided_in_this_method": false}, "notes_on_the_results": {"notes": ["The remaining notes are on the crystal's structure and ground state.", "The magnetic order is undecided, since the lowest states are too close to rank with confidence."]}, "run_times": {"this_property": ["r²SCAN+U+rVV10 single point with band energies, 7 runs (18 atoms, 120 k-points, spin-polarised): from 47 s (bands at 1 k-point) to 3.3 min (bands at 320 k-points) on 16 vCPUs (Intel Xeon), summing to 14 min.", "BoltzTraP2, band interpolation and Boltzmann transport (18 atoms, 8 bands, 515 irreducible k-points): 19 s on 4 vCPUs (AMD EPYC).", "Together these used 3.8 vCPU-hours."]}}